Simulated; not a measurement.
{"formula": "Y2BiSb", "space_group": "I4_1/amd", "property": "band gap", "method": {"name": "HSE06, without phonons or spin–orbit coupling, but for the values that name the coupling", "program": "dft", "known_error": "In our tests HSE06 closed several narrow gaps, of up to 0.3 eV, and an optical one of 0.75 eV. A zero can also be false where the real crystal has a lower symmetry."}, "values": {"band_gap_eV": 0.0, "band_gap_with_spin_orbit_eV": 0.0}, "structure": {"origin_choice": 2, "cell": {"a": 6.239, "c": 12.475}, "sites": [["Y", "8e", 0, 0.25, 0.1275], ["Bi", "4a", 0, 0.75, 0.125], ["Sb", "4b", 0, 0.25, 0.375]], "relaxed_in": "r²SCAN+rVV10", "starting_structure": "a calculated one from the Alexandria database"}, "ground_state": {"method": "r²SCAN+rVV10", "program": "dft", "energy_above_hull_meV_per_atom": 2, "band_gap_eV": 0.0, "band_gap_with_spin_orbit_eV": 0.0, "magnetic_order": "none"}, "notes_on_the_results": {"notes": ["When HSE06 is made self-consistent with spin–orbit coupling, there is still no gap.", "The remaining notes are on the crystal's structure and ground state.", "Spin–orbit coupling takes the ground state's density of states at the Fermi level from 0.11 to 0.14 per eV per atom."]}, "run_times": {"this_property": ["HSE06 single point with band energies (8 atoms, 75 k-points, bands at 1 k-point): 19 s on 16 vCPUs (AMD EPYC).", "r²SCAN+SOC single point with band energies (8 atoms, 147 k-points, with a search for the band edges over many further k-points): 14 s on 16 vCPUs (AMD EPYC).", "HSE06+SOC single point with band energies (8 atoms, 75 k-points, bands at 2 k-points): 77 s on 32 vCPUs (AMD EPYC).", "r²SCAN single point, 2 runs (8 atoms): 6 s (36 k-points) and 13 s (392 k-points) on 4 vCPUs (AMD EPYC).", "r²SCAN single point with band energies (8 atoms, 200 k-points, bands at 102 k-points): 8 s on 16 vCPUs (AMD EPYC).", "Together these used 53 vCPU-minutes."]}}